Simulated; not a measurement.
{"formula": "Sc6Sb5Se", "space_group": "C2/m", "property": "relaxed structure and formation energy", "method": {"name": "r²SCAN", "program": "dft", "known_error": "On compounds other than oxides and halides in our tests, it missed measured formation enthalpies by 0.06 eV per atom and volumes by 1.6% on average. Its competing phases and elements may have used one too. Put on one zero, their energies agreed within 0.13 meV per atom in nine of ten, but about one magnetic run in fifty ended in another state."}, "notes": ["A learned potential took the relaxation's first steps, and DFT finished it. No distortion of lower symmetry was looked for, except any that an order of spins or orbitals brings, so the crystal may be unstable against one.", "The values with spin–orbit coupling rest on a further run, with no atom moved. All the others leave it out.", "The hull is built from a list of measured and predicted phases of these elements, in the same method. Most of those were relaxed by a learned potential and then loosely by DFT, which in a few left the potential's cell as it was.", "In our tests the cohesive energies of 22 transition metals missed by 0.4 eV per atom on average, and a compound carries its elements' errors in proportion.", "The states at the Fermi level are averaged over about 0.1 eV.", "A label such as Sc1 counts that element's sites, in the structure's order.", "Our list of phases has no other structure of this formula, so none was compared."], "structure": {"cell": {"a": 7.132, "b": 12.329, "c": 7.123, "beta": 109.55}, "sites": [["Sc", "4i", 0.2562, 0, 0.7501], ["Sc", "8j", 0.2451, 0.3364, 0.7453], ["Sb", "2a", 0, 0, 0], ["Sb", "4g", 0, 0.3306, 0], ["Sb", "4h", 0, 0.166, 0.5], ["Se", "2d", 0, 0.5, 0.5]], "relaxed_in": "r²SCAN", "before_relaxation": {"source": "a calculated one from the Alexandria database", "space_group": "C2/m", "cell": {"a": 7.144, "b": 12.342, "c": 7.129, "beta": 109.54}, "sites": [["Sc", "4i", 0.2581, 0, 0.7506], ["Sc", "8j", 0.2437, 0.3372, 0.744], ["Sb", "2a", 0, 0, 0], ["Sb", "4g", 0, 0.3295, 0], ["Sb", "4h", 0, 0.1657, 0.5], ["Se", "2d", 0, 0.5, 0.5]]}}, "values": {"formation_energy_eV_per_atom": -1.242, "energy_above_hull_meV_per_atom": 3, "cohesive_energy_eV_per_atom": 4.53, "band_gap_eV": 0.0, "states_at_fermi_level_per_eV_per_atom": 0.23, "unenhanced_sommerfeld_coefficient_mJ_per_K2_per_mol_of_atoms": 0.54, "density_g_per_cm3": 5.39, "volume_Å3_per_atom": 24.6, "magnetic_order": "none", "formation_energy_with_spin_orbit_eV_per_atom": -1.242, "band_gap_with_spin_orbit_eV": 0.0, "states_at_fermi_level_with_spin_orbit_per_eV_per_atom": 0.23, "dimensions_of_bonding": 3, "is_polar": false, "nearest_neighbours_Å": {"Sc–Se": 2.85, "Sc–Sb": 2.91}, "neighbours": {"Sc1": "1 Se at 2.88 Å and 5 Sb (2 at 2.91, 2 at 2.92 and 1 at 2.95 Å)", "Sc2": "1 Se at 2.85 Å and 5 Sb (4 at 2.91 and 1 at 2.94 Å)", "Sb1": "6 Sc (4 at 2.91 and 2 at 2.95 Å) [octahedron]", "Sb2": "6 Sc (4 at 2.91 and 2 at 2.94 Å) [octahedron]", "Sb3": "6 Sc (4 at 2.91 and 2 at 2.92 Å) [octahedron]", "Se": "6 Sc (4 at 2.85 and 2 at 2.88 Å) [SeSc₆ octahedron]"}, "lowest_mixture_of_other_formulas": [{"formula": "ScSb", "space_group": "Fm-3m", "share_of_atoms": 0.667, "formation_energy_eV_per_atom": -1.121, "structure_is_from": "the Materials Project"}, {"formula": "Sc2SbSe", "space_group": "Pnma", "share_of_atoms": 0.333, "formation_energy_eV_per_atom": -1.494, "structure_is_by_analogy": true}], "energy_above_that_mixture_meV_per_atom": 3}, "notes_on_the_results": {"notes": ["The formation energy is relative to hcp Sc (ferromagnetic in r²SCAN, unlike the real metal; the moments lower it by about 40 meV per atom), rhombohedral Sb and trigonal Se.", "The relaxed crystal is itself among the listed phases, one from Alexandria.", "No lower state came from starting with parallel spins. The first, coarse run had moments, which died in the relaxation."]}, "run_times": {"relaxation_and_ground_state": ["The learned potential PET-MAD, first guess at the structure, which DFT may not use (12 atoms): 12 s on 4 vCPUs (AMD EPYC).", "r²SCAN single point, 2 runs (12 atoms): 10 s (5×5×5 k-mesh, light settings) and 15 s (36 k-points, spin-polarised) on 4 vCPUs (AMD EPYC).", "r²SCAN single point, 3 runs (12 atoms): from 7 s (5×5×5 k-mesh, spin-polarised, light settings) to 14 s (288 k-points) on 16 vCPUs (AMD EPYC), summing to 29 s.", "r²SCAN relaxation, 2 runs (12 atoms, 135 k-points, spin-polarised, 4 steps): 22 to 23 s each on 16 vCPUs (AMD EPYC).", "r²SCAN single point with band energies (12 atoms, 180 k-points, bands at 241 k-points): 24 s on 16 vCPUs (AMD EPYC).", "r²SCAN single point with density of states (12 atoms, 4×4×4 k-mesh, 8×8×8 k-mesh for the density of states): 13 s on 16 vCPUs (AMD EPYC).", "r²SCAN+SOC single point with density of states (12 atoms, 4×4×4 k-mesh, 8×8×8 k-mesh for the density of states): 44 s on 16 vCPUs (AMD EPYC).", "Together these used 44 vCPU-minutes."]}}